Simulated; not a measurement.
{"formula": "Na3Sr2MoO6", "space_group": "C2/m", "property": "magnetic ground state among collinear orders", "method": {"name": "r²SCAN+U (U = 2.7 eV on Mo)", "program": "dft", "known_error": "On oxides and halides with a U in our tests, it told rightly whether a magnet has a net moment or is an antiferromagnet in 158 of 184, missed measured ordered moments by 0.3 μB on average, and gave an order to 10 of 11 that really have none. Its competing phases and elements may have used any of our builds. Put on one zero, their energies agreed within 0.13 meV per atom in nine of ten, but about one magnetic run in fifty ended in another state."}, "notes": ["The moments are spins alone, and a site's is that within a sphere whose radius is about 0.4 of its atom's shortest bond. That holds only a third to three quarters of a 4d or 5d ion's spin.", "The gap in r²SCAN+U may be too narrow, but a U on Mo or W can also open a gap in a crystal that is really a metal.", "A U can give moments to a compound with one d electron that really has none, as it does the metal SrVO₃, and VO₂, whose ions really pair."], "caution": "Some of these results are doubtful; see the notes after them.", "values": {"magnetic_order": "antiferromagnetic", "kind_of_order_is_decided_in_this_method": true, "net_moment_μB_per_formula_unit": 0.0, "site_moments_μB": {"Mo": [0.57, -0.57]}, "list_of_orders": [{"order": "the ground state's order (spins opposed in all of the Mo–Mo pairs at 5.81 Å, all at 5.94 Å and half at 6.01 Å)", "energy_meV_per_magnetic_atom": -1.8}, {"order": "spins opposed in all of the Mo–Mo pairs at 5.81 Å, none at 5.94 Å and none at 6.01 Å", "energy_meV_per_magnetic_atom": -1.4}, {"order": "spins opposed in all of the Mo–Mo pairs at 5.81 Å, none at 5.94 Å and all at 6.01 Å", "energy_meV_per_magnetic_atom": -0.9}, {"order": "spins opposed in none of the Mo–Mo pairs at 5.81 Å, all at 5.94 Å and half at 6.01 Å", "energy_meV_per_magnetic_atom": -0.5}, {"order": "parallel spins", "energy_meV_per_magnetic_atom": 0}]}, "structure": {"cell": {"a": 5.944, "b": 10.437, "c": 5.806, "beta": 109.41}, "sites": [["Na", "2a", 0, 0, 0], ["Na", "4g", 0, 0.3564, 0], ["Sr", "4h", 0, 0.168, 0.5], ["Mo", "2d", 0, 0.5, 0.5], ["O", "4i", 0.2815, 0, 0.7075], ["O", "8j", 0.2051, 0.3656, 0.7149]], "relaxed_in": "r²SCAN+U (U = 2.7 eV on Mo)", "starting_structure": "a calculated one from the Alexandria database"}, "ground_state": {"method": "r²SCAN+U", "program": "dft", "energy_above_hull_meV_per_atom": 43}, "notes_on_the_results": {"notes": ["By their coarse meshes of k-points, the list's energies can be several meV off.", "Spins are opposed in all of the Mo–Mo pairs at 5.81 Å and in all at 5.94 Å. The spins form alternating (1 1 −1) layers, 4.4 Å apart.", "This is the lowest state found from seven collinear starts. The list's distances and energies, per Mo, are from rougher runs with fewer k-points, on the structure relaxed from parallel spins. With the full k-points, and relaxed only where that promised a gain, this state lies 1.8 meV per Mo below parallel spins. Relaxing this order promised next to no gain, so its structure is the one to which the parallel start relaxed. The list leaves out further states, from +0.5 up.", "The electrons with a U may settle in several states, and this is the lowest that a search found in this cell."]}}